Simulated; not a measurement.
{"formula": "NiGaTeO6", "space_group": "P-31c", "property": "electric field gradients and quadrupole couplings", "method": {"name": "r²SCAN+U (U = 2.4 eV on Ni)", "program": "our DFT code", "known_error": "In our tests on 74 crystals, none a known magnet or with a U, 83 quadrupole couplings lay typically 10% from the measured ones, but small ones can be far off, and in four salts with nearly degenerate d orbitals Fe's Mössbauer splittings were mostly 1.6 to 3 times too large."}, "notes": ["The gradients are for atoms at rest. Vzz is the tensor's principal value of largest size. A coupling is the size of eQVzz/h, for the isotope's tabulated quadrupole moment Q (Stone, IAEA, INDC(NDS)-0833, 2021).", "Spin–orbit coupling is left out, which can move the gradients at and beside Te. In our tests it moved some heavy elements' by next to nothing, and Bi's in Bi₂Se₃ by over half.", "The gradient at Ni is less sure than the known error says. In our repeats of gradients over 0.3 × 10²¹ V/m² that passed our other checks, our DFT code's and VASP's sizes differed by over a quarter at 17 of 48 sites of Ni and 12 of 44 of Ir, against 4% of all others.", "The remaining notes are on the crystal's structure and ground state.", "In our tests on oxides, the gap in r²SCAN with a U missed measured ones by 0.5 eV on average, and was about as often too wide as too narrow.", "r²SCAN+U can choose the wrong magnetic order, or give one to a crystal that really has none."], "caution": "Some of these results are doubtful; see the notes after them.", "values": {"sites": {"Ni": {"Vzz_1e21_V_per_m2": 4.89, "asymmetry": 0.21, "isotope": "61Ni", "quadrupole_coupling_size_MHz": 19.2, "highest_NQR_line_MHz": 9.65}, "Ga": {"Vzz_1e21_V_per_m2": -3.58, "asymmetry": 0.87, "Vzz_axis": "at 17° to its shortest bond (to O)", "isotope": "69Ga", "quadrupole_coupling_size_MHz": 14.8, "highest_NQR_line_MHz": 8.27}, "Te": {"Vzz_1e21_V_per_m2": -5.26, "asymmetry": 0.75}, "O": {"Vzz_1e21_V_per_m2": -10.3, "asymmetry": 0.92, "isotope": "17O", "quadrupole_coupling_size_MHz": 6.38, "highest_NQR_line_MHz": 1.71}}}, "structure": {"cell": {"a": 5.076, "c": 8.599}, "sites": [["Ni", "2b", 0, 0, 0], ["Ga", "2c", "1/3", "2/3", 0.25], ["Te", "2d", "2/3", "1/3", 0.25], ["O", "12i", 0.0069, 0.3515, 0.6294]], "relaxed_in": "r²SCAN+U (U = 2.4 eV on Ni)", "starting_structure": "a calculated one from the Alexandria database"}, "ground_state": {"method": "r²SCAN+U", "program": "our DFT code", "energy_above_hull_meV_per_atom": 145, "magnetic_order": "antiferromagnetic"}, "notes_on_the_results": {"notes": ["By Löwdin's projections, Ga's p orbital along the axis of Vzz holds 0.45 electrons, and the two across it 0.44 each on average. These counts move charge from anions to cations, so they compare only between sites with like neighbours, and to about 0.03 electron. In our tests an imbalance of under 0.2 electron followed the gradient poorly.", "The gradients are those of the magnetic state, whose order, uneven filling of the orbitals or slight distortion can give a site a gradient or an asymmetry that the structure's symmetry forbids. Where it makes a site's atoms differ, the largest is given. Vzz runs from −10.3 to +10.2 at O. An NQR line leaves out the hyperfine field of that order, which would split it.", "Where the asymmetry is near 1, Vzz's sign and axis say little.", "The remaining notes are on the crystal's structure and ground state.", "In its magnetic order, a distortion strains the crystal by up to 2.8% and shifts atoms by up to 0.08 Å, which is averaged out in the structure that is given.", "The electrons with a U may settle in several states, and this is the lowest that a search found in this cell.", "The ground state's band edges weren't searched for again with spin–orbit coupling, so its gap with that may be too wide."]}, "run_times": {"this_property": ["Our DFT code, r²SCAN+U single point with electric field gradients (36 atoms, 384 k-points, spin-polarised): 95 s on 16 vCPUs (AMD EPYC).", "Our DFT code, r²SCAN+U single point (36 atoms, 384 k-points, spin-polarised): 3.7 min on 16 vCPUs (AMD EPYC).", "Together these used 85 vCPU-minutes."]}}